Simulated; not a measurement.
{"formula": "Sc5SiS5", "space_group": "C2/m", "property": "surface energy and work function", "of": {"face": "(0 0 1)", "terminations": ["ScS, with Sc at 1.12 Å beneath it as cut", "S, with ScS at 1.16 Å beneath it as cut"]}, "method": {"name": "r²SCAN on a slab", "program": "dft", "known_error": "In our r²SCAN tests, work functions were 0.2 eV too low on average and up to 0.7 (37 faces of 16 crystals), and five elements' mean surface energies within 21% of measurement; compounds' are untested."}, "notes": ["The surface stress is rough: in our test on one face of a metal, it went from 0.8 to 1.9 N/m with the mesh and the thickness.", "The cut breaks 13.0 Sc–S (2.55 to 2.60 Å) and 6.5 Sc–Sc (3.64 Å) bonds per nm², for the two new faces together.", "The slab's two sides differ, so its energy and stress are their means, and any pair of numbers is in the order of the terminations.", "The slab is bare and stoichiometric. A learned potential (PET-OMat) chose its cut and starting positions, from which r²SCAN relaxed it, with its middle held. A reconstruction may have been missed, and no other thickness was tried."], "structure": {"cell": {"a": 11.765, "b": 5.243, "c": 7.428, "beta": 108.39}, "sites": [["Sc", "2a", 0, 0, 0], ["Sc", "4i", 0.3349, 0, 0.6634], ["Sc", "4i", 0.3391, 0, 0.1754], ["Si", "2b", 0, 0.5, 0], ["S", "2d", 0, 0.5, 0.5], ["S", "4i", 0.1705, 0, 0.3333], ["S", "4i", 0.172, 0, 0.8406]], "relaxed_in": "r²SCAN", "starting_structure": "a guess, made by putting other elements into a known structure and scaling its cell", "slab": {"atoms": 22, "thickness_A": 14.1, "surface_cell": {"a": 5.24, "b": 6.44, "gamma": 114.0}}}, "values": {"mean_surface_energy_J_per_m2": 0.97, "work_function_eV": [2.67, 5.63], "mean_tensile_surface_stress_averaged_over_directions_N_per_m": 0.2, "outer_atoms_move_out_from_slab_middle_A": [{"Sc": -0.22, "S": 0.12}, {"S": -0.08}]}, "ground_state": {"method": "r²SCAN", "program": "dft", "energy_above_hull_meV_per_atom": 31, "magnetic_order": "none"}, "notes_on_the_results": {"notes": ["Another cut of this face gives 0.86 J/m²."]}, "run_times": {"this_property": ["The learned potential PET-OMat, first guess at the structure, which DFT may not use (11 atoms): 9 s on 4 vCPUs (Intel Xeon).", "The learned potential PET-OMat, screening and relaxations of candidate slabs, 3 runs (at most 112 atoms): from 18 s (1 face) to 2.7 min (16 faces) on 16 vCPUs, summing to 3.6 min.", "r²SCAN relaxation in a fixed cell, 4 runs (cell with vacuum): from 20 s (22 atoms, 49 k-points, 4 steps) to 58 s (44 atoms, 24 k-points, 5 steps) on 16 vCPUs (AMD EPYC), summing to 2.4 min.", "r²SCAN single point, 8 runs: from 20 s (11 atoms, 1,210 k-points) to 1.8 min (44 atoms, 40 k-points, cell with vacuum) on 16 vCPUs, summing to 6.2 min.", "Together these used 3.2 vCPU-hours.", "These runs were for 4 cuts of its faces together."]}}